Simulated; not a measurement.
{"formula": "HfNi3", "space_group": "R-3m", "property": "Seebeck coefficient against doping and temperature", "of": {"carriers": "holes"}, "method": {"name": "Boltzmann equation at a constant relaxation time, on HSE06's bands with spin–orbit coupling, as our own script fitted them to its levels and r²SCAN's", "program": "The DFT code and BoltzTraP2 26.3.1", "known_error": "In our tests on five undoped semimetals at 300 K, it had the wrong sign in two, and missed the measured coefficients by 8 to 79 μV/K, while it gave another, Fe₂VAl, a false gap of about 1 eV. In later tests with the DFT code on ScAs and WSi₂, whose bands overlap by over 1 eV, it had the right signs, and missed their small coefficients by up to 7 μV/K. Our only test on a doped crystal whose bands overlap by over 0.1 eV in r²SCAN was Cu₃SbSe₄, which is really a semiconductor, and there it missed measured coefficients by up to 370 μV/K."}, "notes": ["BoltzTraP2 interpolated the bands from 725 k-points that symmetry leaves distinct, and misses further points near the edges by about 2 meV.", "Each mass is that of one parabolic band with as many holes and the same conductivity or Seebeck coefficient. Those are of the holes alone, and count the undoped crystal's own among them.", "The values without an axis are for grains of all orientations side by side.", "While one sign of carrier conducts, the coefficient depends on how the relaxation time changes with energy, and not on its length. The second set of values has scattering in proportion to the density of states, which in doped crystals missed measurements by more, nearly always falling short, and sometimes had the wrong sign. Among undoped semimetals it had the measured sign in CoSi, NbP, NbAs, TaAs and ScAs, but on r²SCAN's bands not in Fe₂VAl.", "Doping only moves the Fermi level in the static crystal's bands, which is crude at 10²¹ per cm³. Phonon drag and polarons are left out, and whether the crystal can be so doped or so heated isn't calculated."], "caution": "Some of these results are doubtful; see the notes after them.", "values": {"net_doping_per_cm3": [1e+18, 1e+19, 1e+20, 1e+21], "seebeck_coefficient_microvolt_per_K": {"300 K": [-9, -9, -9, -2], "600 K": [-5, -5, -5, 9], "900 K": [5, 5, 6, 19]}, "seebeck_coefficient_with_scattering_by_density_of_states_microvolt_per_K": {"300 K": [52, 53, 56, 90], "600 K": [108, 108, 108, 82], "900 K": [109, 109, 107, 77]}, "seebeck_coefficient_by_axis_microvolt_per_K": {"a": {"300 K": [2, 2, 2, 7], "600 K": [9, 9, 10, 18], "900 K": [20, 20, 20, 29]}, "c": {"300 K": [-23, -24, -24, -19], "600 K": [-27, -27, -27, -8], "900 K": [-17, -17, -16, 3]}}, "conductivity_over_relaxation_time_1e18_per_ohm_m_s": {"300 K": [130, 130, 130, 120], "600 K": [130, 130, 130, 130], "900 K": [140, 140, 140, 140]}, "conductivity_over_relaxation_time_by_axis_1e18_per_ohm_m_s": {"a": {"300 K": [110, 110, 110, 120], "600 K": [120, 120, 120, 130], "900 K": [120, 120, 120, 140]}, "c": {"300 K": [170, 170, 170, 130], "600 K": [160, 160, 160, 140], "900 K": [160, 160, 160, 150]}}, "undoped_seebeck_coefficient_microvolt_per_K": {"300 K": -9, "600 K": -5, "900 K": 5}, "undoped_seebeck_coefficient_with_scattering_by_density_of_states_microvolt_per_K": {"300 K": 52, "600 K": 108, "900 K": 109}, "undoped_seebeck_coefficient_by_axis_microvolt_per_K": {"a": {"300 K": 2, "600 K": 9, "900 K": 20}, "c": {"300 K": -23, "600 K": -27, "900 K": -17}}, "undoped_conductivity_over_relaxation_time_1e18_per_ohm_m_s": {"300 K": 130, "600 K": 130, "900 K": 140}, "undoped_conductivity_over_relaxation_time_by_axis_1e18_per_ohm_m_s": {"a": {"300 K": 110, "600 K": 120, "900 K": 120}, "c": {"300 K": 170, "600 K": 160, "900 K": 160}}, "undoped_carriers_of_each_sign_per_cm3": {"300 K": 1.1e+21, "600 K": 1.1e+21, "900 K": 1.2e+21}, "fermi_level_below_the_valence_band_top_eV": {"300 K": [0.64, 0.64, 0.65, 0.72], "600 K": [0.66, 0.66, 0.67, 0.75], "900 K": [0.68, 0.68, 0.69, 0.78]}, "conductivity_mass_in_electron_masses": {"300 K": [0.34, 0.34, 0.34, 0.33], "600 K": [0.34, 0.34, 0.34, 0.33], "900 K": [0.33, 0.33, 0.33, 0.33]}, "seebeck_mass_in_electron_masses": {"300 K": [0.65, 0.65, 0.65, 0.67], "600 K": [0.66, 0.66, 0.66, 0.69], "900 K": [0.66, 0.66, 0.66, 0.67]}, "highest_power_factor_over_relaxation_time_1e10_W_per_m_K2_s": {"600 K": 1.0, "900 K": 5.4}, "doping_at_that_power_factor_per_cm3": {"600 K": 1e+21, "900 K": 1e+21}, "seebeck_coefficient_at_that_power_factor_microvolt_per_K": {"600 K": 9, "900 K": 19}, "overlap_of_these_bands_eV": 0.76}, "structure": {"cell": {"a": 5.235, "c": 19.082}, "sites": [["Hf", "3a", 0, 0, 0], ["Hf", "6c", 0, 0, 0.2185], ["Ni", "9e", 0.5, 0, 0], ["Ni", "18h", 0.1551, 0.8449, 0.5567]], "relaxed_in": "r²SCAN", "starting_structure": "a calculated one from the Materials Project"}, "ground_state": {"method": "r²SCAN", "program": "dft", "energy_above_hull_meV_per_atom": 0, "magnetic_order": "none"}, "notes_on_the_results": {"notes": ["The bands are r²SCAN's, corrected by a fit to HSE06's own levels at 47 k-points. Near the edges the fit misses a point that is left out of it by about 17 meV, on average.", "The bands have an overlap of 0.76 eV, against an overlap of 0.59 eV in r²SCAN with spin–orbit coupling. A narrow gap or an overlap can change much with the method, and these results with it. HSE06 was made self-consistent on a thin k-mesh, which can widen a narrow gap by about 0.05 eV.", "Within 0.3 eV of their top, the valence bands have maxima at the zone-boundary point k = (0, 0, 1.5) (one valley). Here k is in the reciprocal axes of the conventional cell. Valleys with a barrier of under 15 meV between them count as one.", "If the real crystal has a gap, even HSE06 may leave it too narrow or closed, since the structure was relaxed without one, which can move the bonds that set it.", "The undoped crystal's own electrons and holes change the coefficient by 10 μV/K or more up to 10²¹ per cm³ at 300 K, up to 10²¹ at 600 K and up to 10²¹ at 900 K, and the second set's often at heavier doping and lower temperature too. Those values, of which some even have their sign reversed, hang on the overlap, and on giving electrons and holes the same relaxation time.", "The undoped values hang on the overlap, and the coefficient above all on the assumption that electrons and holes have the same relaxation time. At 300 and 600 K the two sets disagree even in its sign, so the bands alone don't settle it.", "The highest power factor is sought among the dopings of 10¹⁷ to 10²¹ per cm³ that give the coefficient the carriers' own sign, and leave the Fermi level within 0.5 eV of the overlap. At 600 and 900 K it is still rising at one of those limits. At 300 K there is no such doping. At 600 and 900 K its coefficient is under 100 μV/K in size, so the carriers' own conduction of heat would leave a poor thermoelectric."]}, "run_times": {"this_property": ["r²SCAN+SOC single point with band energies, 19 runs (12 atoms, 432 k-points): from 28 s (bands at 53 k-points) to 50 s (bands at 65 k-points) on 16 vCPUs (AMD EPYC), summing to 12 min.", "Gaussian-process model of a hybrid's correction to the bands, 4 runs: 1 to 3 s each on 4 vCPUs (AMD EPYC), summing to 8 s.", "HSE06+SOC single point with band energies, 7 runs (12 atoms, 25 k-points, bands at 6 k-points, light settings): 66 s to 1.9 min each on 32 vCPUs (AMD EPYC), summing to 9.8 min.", "BoltzTraP2, band interpolation and Boltzmann transport (12 atoms, 17 bands, 725 irreducible k-points): 26 s on 4 vCPUs (AMD EPYC).", "BoltzTraP2, band interpolation and search for valleys (12 atoms, 17 bands, 725 irreducible k-points): 16 s on 4 vCPUs (AMD EPYC).", "Together these used 8.5 vCPU-hours."]}}